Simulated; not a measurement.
{"step": "N2H4* → NH2NH* + H*", "covered_by": "dmpd*, 2 in the cell, or 1.3 a nm²", "abbreviations": {"dmpd": "2,4-dimethylpentadienyl, C7H11"}, "face": "Ru(0001)", "about": "Part of a network of reactions for the thermal atomic layer deposition of Ru on itself. The slab was cut from the crystal at rev-vdW-DF2's lattice (a = 2.711, c = 4.276 Å), and is 6.4 Å thick, with its lowest 50% of atoms held. In rev-vdW-DF2's tests of this slab with Cl, CO and an adatom, a finer k-mesh than the energies' moved an energy of adsorption by up to 0.01 eV (0.5%), a wider cell (where the site was the same) by 0.01 eV (0.6%), and more held layers by 0.07 eV (3.3%), where the percentages are of those energies' mean size.", "method": "Plane-wave PAW DFT in our DFT code. rev-vdW-DF2 made the structures and vibrations, from starts that learned potentials proposed, and r²SCAN+rVV10, optB88-vdW and RPBE are single points on those structures. optB88-vdW is close kin to rev-vdW-DF2, so their agreement shows little. RPBE has no dispersion, so it binds large fragments too weakly, to the slab and to each other. A star marks what is adsorbed. Energies are electronic, with no zero-point energy unless they say so. PET-MAD ran with D3 dispersion. The slab is Ru100, with its lowest 50 atoms held, in a cell of 1.59 nm² by 25 Å, with a dipole correction. Its k-mesh is 2×2 shifted for structures and 3×3 shifted for energies, which are extrapolated from a Gaussian smearing of 0.2 eV. Each energy had a search for lower electronic states. rev-vdW-DF2's also tested for a magnet, and the other methods have spin only where it found one. In a bond or a structure the slab's atoms are marked (s) and the layer's (l), and z is from the slab's highest atom under the layer alone. Atoms count as bonded within 1.22 times the sum of their covalent radii plus 0.1 Å, and hollows of different stacking aren't told apart. Wavenumbers are with the slab held still, so by the reduced mass the stretch of a bond to one of its atoms is too low, by up to about half where that atom is much the lighter. The layer is held still too, so the stretch of a heavy atom's bond to one of its light atoms can be several times too low. The layer's copies are spectators, and whatever the equation names is added to them. Every structure has that same count, which stay whole on the slab but are arranged anew, and its energy is taken against the layer alone, as its own search arranged it, which needn't be the lowest way. What is added can squeeze the spectators into the rest of a small cell, which can cost more than on a wide face at this coverage. Only a metal atom that is added, bare or in a complex, may bond to spectators, and not if one of its ligands is their like. Any other bond to one counts as another species, and so as another step. Whether such a layer would form, or last at a process's temperature, isn't tested here. Each reactant and product is at its lowest found, in a cell of its own with the whole layer.", "the_layer_alone_in_rev-vdW-DF2": {"copies_by_their_bonds": {"C to 1 Ru (×3); C to 3 Ru (×2); H to 1 Ru": 2}}, "search": "The learned potential PET-MAD began 18 scans and 40 guesses with the bonds half made, tried tops in 64 further arrangements of the spectators, and refined the lowest. DFT tried 3 of its lowest paths, and a lower one may exist. Moves between sites, of the spectators too, are taken to be faster than the step.", "known_errors": ["Against 15 barriers of small molecules on Ru, Rh, Ir and NiAl, derived from measurements (three are those of functionals that match molecular beams, one of them RPBE), the mean absolute error was 0.41 eV (46% of the mean size) in rev-vdW-DF2, 0.50 (55%) in r²SCAN+rVV10, 0.35 (39%) in optB88-vdW and 0.16 (18%) in RPBE. On average rev-vdW-DF2 put the 7 from the gas 0.56 eV (77%) too low, the 5 splittings on the surface 0.29 eV (31%) too low and the 3 recombinations 0.28 eV (22%) too high. In rev-vdW-DF2, 29 differences between them of over 0.2 eV (0.87 on average) were 58% off, and 86% had the right sign. So rev-vdW-DF2 missed our pass mark (0.2 eV and 25%, with differences under 50% off and 85% right in sign). RPBE met it. Trends between faces are barely tested. No measured case had a halogen, a precursor or a large ligand, or was on Mo or a silicide.", "That check is of clean faces. Among spectators only two values were checked, water's binding among O on Ru and CO's barrier to burning among O on Rh (with 0.44 of a layer, against the measured 0.5), and the mean absolute error was 0.18 eV (20% of the mean size) in rev-vdW-DF2, 0.33 (37%) in r²SCAN+rVV10, 0.18 (21%) in optB88-vdW and 0.27 (30%) in RPBE. These are too few for a pass.", "A lower arrangement may exist. A fragment that is no step's reactant has seldom had such a start.", "Of 161 random states and tops on covered faces, a search twice as long from another seed found one lower by over 0.1 eV for 29 (18%), by 1.12 eV at most, and only a higher one for 25. It found one for 1 of the 2 that had none.", "In 14 random cases with no spin in the narrower cells, VASP's r²SCAN+rVV10 gave the saddles' heights over their two ends within 0.008 eV of this program's on average (1.0% of their mean size), and 0.04 eV at worst."], "outcome": "The top is a saddle that was converged on DFT's forces, with a negative curvature along its mode. DFT relaxations from its two sides gave the structures before and after it. Those could stop at 0.05 eV/Å, so either may be a shelf and no true minimum.", "top_above_the_reactants_eV": {"covered": {"rev-vdW-DF2": 0.8, "r²SCAN+rVV10": 0.86, "optB88-vdW": 0.84, "RPBE": 0.86, "range": "0.06 eV, 7% of their mean size (0.06 eV without RPBE)"}, "clean": {"rev-vdW-DF2": 0.86, "r²SCAN+rVV10": 0.93, "optB88-vdW": 0.9, "RPBE": 0.92}}, "top_above_the_free_molecule_eV": {"covered": {"rev-vdW-DF2": -0.61, "r²SCAN+rVV10": -0.71, "optB88-vdW": -0.52, "RPBE": 0.42, "range": "1.13 eV, 200% of their mean size (0.19 eV without RPBE)", "signs": "differ, but only by RPBE's"}, "clean": {"rev-vdW-DF2": -0.87, "r²SCAN+rVV10": -0.98, "optB88-vdW": -0.78, "RPBE": 0.13}}, "top_above_the_products_eV": {"covered": {"rev-vdW-DF2": 1.52, "r²SCAN+rVV10": 1.66, "optB88-vdW": 1.49, "RPBE": 1.44, "range": "0.22 eV, 14% of their mean size (0.17 eV without RPBE)"}, "clean": {"rev-vdW-DF2": 1.6, "r²SCAN+rVV10": 1.74, "optB88-vdW": 1.58, "RPBE": 1.53}}, "reaction_energy_eV": {"covered": {"rev-vdW-DF2": -0.71, "r²SCAN+rVV10": -0.8, "optB88-vdW": -0.65, "RPBE": -0.59, "range": "0.21 eV, 31% of their mean size (0.15 eV without RPBE)", "signs": "agree"}, "clean": {"rev-vdW-DF2": -0.74, "r²SCAN+rVV10": -0.81, "optB88-vdW": -0.68, "RPBE": -0.61}}, "rise_of_the_top_from_the_clean_face_eV": {"rev-vdW-DF2": 0.27, "r²SCAN+rVV10": 0.28, "optB88-vdW": 0.26, "RPBE": 0.29, "range": "0.03 eV, 11% of their mean size (0.02 eV without RPBE)", "signs": "agree"}, "rates": {"about": "By transition-state theory, at kT/h over the highest in free energy of the top and the two sides, with no tunnelling, diffusion or count of equivalent paths. Where two fragments meet, a constant is per site, and is to be multiplied by both coverages. The adsorbate's atoms vibrate harmonically on a rigid slab, with imaginary modes and those under 50 cm⁻¹ raised to that, which understates the entropy of what is loosely bound. They leave out the layer's own vibrations and the entropy of its arrangements.", "°C": [200, 300, 400], "forward": {"rev-vdW-DF2_zero_point_change_to_the_top_eV": -0.26, "rev-vdW-DF2_prefactor_over_the_top_at_300_°C_per_s": "1.1e+13", "log10_rate_constant_per_s": {"rev-vdW-DF2": [7.1, 8.2, 9.1], "r²SCAN+rVV10": [6.6, 7.8, 8.6], "optB88-vdW": [6.7, 7.9, 8.7], "RPBE": [6.5, 7.8, 8.6], "range": [0.6, 0.4, 0.5], "range_without_RPBE": [0.5, 0.4, 0.5]}}, "backward": {"rev-vdW-DF2_zero_point_change_to_the_top_eV": -0.11, "rev-vdW-DF2_prefactor_over_the_top_at_300_°C_per_s": "4.2e+13", "log10_rate_constant_per_s": {"rev-vdW-DF2": [-1.5, 1.2, 3.2], "r²SCAN+rVV10": [-3.0, 0.0, 2.1], "optB88-vdW": [-1.2, 1.5, 3.4], "RPBE": [-0.7, 1.9, 3.7], "range": [2.3, 1.9, 1.6], "range_without_RPBE": [1.8, 1.5, 1.3]}}, "from_the_gas": {"about": "Of an ideal gas that is trapped at every collision, and then either leaves or takes this step, on 15 sites a nm². It assumes a free way to where the path begins, which may be a ready hole in the layer, so the real chance may be orders of magnitude lower.", "collisions_per_site_and_s_at_10_Pa": [14000.0, 13000.0, 12000.0], "log10_chance_per_collision_if_the_way_in_is_free": {"rev-vdW-DF2": [0.0, 0.0, 0.0], "r²SCAN+rVV10": [0.0, 0.0, 0.0], "optB88-vdW": [0.0, 0.0, 0.0], "RPBE": [-6.7, -6.1, -5.7], "range": [6.7, 6.1, 5.7], "range_without_RPBE": [0.0, 0.0, 0.0]}}}, "in_rev-vdW-DF2": {"apart": {"N2H4*": "N to 1 Ru (×2)", "H*": "H to 3 Ru", "NH2NH*": "N to 2 Ru; N to 1 Ru"}, "along_the_path": {"before": {"eV_against_the_top_on_the_structures_mesh": -0.79, "parting_N1–H3_Å": 1.03, "bonded": "N to 1 Ru (×2)"}, "top": {"eV_against_the_top_on_the_structures_mesh": 0.0, "parting_N1–H3_Å": 1.5, "bonded": "N to 1 Ru (×2); H to 1 Ru"}, "after": {"eV_against_the_top_on_the_structures_mesh": -1.58, "parting_N1–H3_Å": 4.28, "bonded": "N to 2 Ru; H to 3 Ru; N to 1 Ru"}}, "at_the_top": {"bonds_to_the_slab_Å": {"N1–Ru(s)": [2.1], "H3–Ru(s)": [1.88], "N4–Ru(s)": [2.2]}, "own_bonds_Å": {"N1–H2": 1.03, "N1–N4": 1.44, "N4–H5": 1.03, "N4–H6": 1.03}, "bader_charge_e": -0.21, "bader_charges_e": {"N1": -0.68, "H2": 0.35, "H3": 0.07, "N4": -0.69, "H5": 0.37, "H6": 0.37}, "work_function_eV": {"the_layer_alone": 3.85, "with_it": 3.45}, "wavenumbers_cm-1": "1231i 123 184 216 358 375 448 481 563 860 951 1025 1171 1272 1535 3254 3302 3344", "to_the_nearest_spectators_Å": ["H3–H(l) 2.80", "H6–H(l) 3.23"], "structure_Å": "N1 0.00 0.00 1.88; H2 -0.01 -0.61 2.71; H3 1.29 0.43 1.24; N4 -0.93 1.10 1.99; H5 -0.53 1.88 2.54; H6 -1.82 0.79 2.40; Ru(s) -0.04 -0.68 -0.11; Ru(s) 1.40 1.71 -0.14; Ru(s) -1.35 1.66 -0.09; H(l) 2.92 -1.29 2.73; H(l) -4.76 2.06 2.10"}}, "notes": ["Some of the clean face's values are from a cell of another width."], "doubts": ["The barrier to getting through the layer from the gas has no estimate here, and may be what limits this step."], "run_times": ["a search for a fragment's layers with the learned potential PET-MAD (244 atoms): 5,777 s on 16 vCPUs (AMD EPYC).", "anneals by molecular dynamics, and relaxations with a learned potential, and not DFT (136 atoms): 109 s on one shared H100.", "relaxations with a learned potential, and not DFT (136 atoms): 1 s on one shared H100.", "rev-vdW-DF2 relaxation of a slab in our DFT code, 4 runs (136 atoms): 282 to 364 s each on 16 vCPUs (AMD EPYC).", "rev-vdW-DF2 single point on a slab in our DFT code, with a search for lower electronic states, 4 runs (136 to 142 atoms): 92 to 2,840 s each on 16 vCPUs (AMD EPYC, Intel Xeon).", "a search for a fragment's poses with the learned potential PET-MAD (106 atoms): 143 s on 16 vCPUs (AMD EPYC).", "a search for a step's saddles with the learned potential PET-MAD, 2 runs (106 to 142 atoms): 1,766 to 1,819 s each on 16 vCPUs (Intel Xeon).", "a search for a fragment's poses among spectators with the learned potential PET-MAD (142 atoms): 550 s on 16 vCPUs (AMD EPYC).", "rev-vdW-DF2 search for a saddle and its ends in our DFT code, with the learned potential PET-MAD choosing the steps (142 atoms): 2,440 s on 16 vCPUs (Intel Xeon).", "r²SCAN+rVV10 single point on a slab in our DFT code, with a search for lower electronic states, 2 runs (136 to 142 atoms): 489 to 494 s each on 16 vCPUs (AMD EPYC, Intel Xeon).", "optB88-vdW single point on a slab in our DFT code, with a search for lower electronic states, 2 runs (136 to 142 atoms): 145 to 235 s each on 16 vCPUs (AMD EPYC, Intel Xeon).", "RPBE single point on a slab in our DFT code, with a search for lower electronic states, 2 runs (136 to 142 atoms): 117 to 291 s each on 16 vCPUs (AMD EPYC, Intel Xeon).", "rev-vdW-DF2 force constants of an adsorbate by finite differences in our DFT code (142 atoms): 2,139 s on 16 vCPUs (AMD EPYC)."]}